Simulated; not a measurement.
{"formula": "WTe3O12", "space_group": "P2", "property": "effective masses", "method": {"name": "r²SCAN without spin–orbit coupling or phonons, as the bare bands' conductivity masses, averaged over each edge's carriers at 300 K", "program": "The DFT code and BoltzTraP2 26.3.1", "known_error": "We have no test on bands as narrow as its holes', whose masses depend strongly on the functional, and whose real carriers often hop as small polarons, while in our tests the electrons' masses of 12 semiconductors were 8% off HSE06's."}, "notes": ["A carrier's mass is the harmonic mean over directions.", "The distance to the next band is the least at one k-point, among the states within 0.1 eV of the edge.", "Values are capped at 50 mₑ. A heavier mass is only rough, and the interpolation's noise can make it far too light.", "Coordinates of k are in the reciprocal axes of the conventional cell.", "The remaining notes are on the crystal's structure and ground state.", "The gap in r²SCAN is typically 20 to 30% too narrow, by our tests."], "values": {"electron_mass_mₑ": 0.62, "electron_masses_by_direction_mₑ": {"along b": 0.53, "at 3° from the normal to the ab plane": 0.55, "at 3° from a": 0.85}, "electron_density_of_states_mass_mₑ": 0.61, "effective_density_of_conduction_states_at_300_K_per_cm3": 1.2e+19, "conduction_bottom_at": "Γ", "distance_to_the_next_conduction_band_eV": 0.79, "hole_mass_mₑ": 7.0, "hole_masses_by_direction_mₑ": {"at 19° from the normal to the ab plane": 3.7, "at 19° from a": 7.0, "along b": "over 50"}, "hole_density_of_states_mass_mₑ": 7.6, "effective_density_of_valence_states_at_300_K_per_cm3": 5.2e+20, "valence_top_at": "zone-boundary point k = (0, 0, 0.5)", "distance_to_the_next_valence_band_eV": 0.02}, "structure": {"cell": {"a": 4.89, "b": 8.403, "c": 5.17, "beta": 92.93}, "sites": [["W", "1a", 0, 0, 0], ["Te", "1b", 0, 0.1882, 0.5], ["Te", "1c", 0.5, 0.6809, 0], ["Te", "1d", 0.5, 0.4995, 0.5], ["O", "2e", 0.2027, 0.1638, 0.1957], ["O", "2e", 0.2094, 0.0283, 0.696], ["O", "2e", 0.2535, 0.3472, 0.6345], ["O", "2e", 0.2573, 0.8445, 0.1041], ["O", "2e", 0.285, 0.5204, 0.177], ["O", "2e", 0.2918, 0.6657, 0.675]], "relaxed_in": "r²SCAN", "starting_structure": "a calculated one from the Alexandria database"}, "ground_state": {"method": "r²SCAN", "program": "dft", "energy_above_hull_meV_per_atom": 73, "magnetic_order": "none"}, "notes_on_the_results": {"notes": ["Holes, whose edge lies at the zone-boundary point k = (0, 0, 0.5): 3.73 mₑ at 19° from the normal to the ab plane, 7.05 at 19° from a and 59 along b, with a harmonic mean of 7.03. Their density-of-states mass, with all bands and valleys, is 7.56 mₑ. At the edge's own wavevector, the next band lies 0.28 eV lower. Among the states within 0.1 eV of the edge, that vertical distance falls to about 0.02 eV.", "The remaining notes are on the crystal's structure and ground state.", "Another structure of this formula, one from the Materials Project in space group P-1, lies 62 meV per atom below the crystal."]}, "run_times": {"this_property": ["r²SCAN single point with band energies, 5 runs (16 atoms, 48 k-points): from 13 s (bands at 84 k-points) to 27 s (bands at 320 k-points) on 16 vCPUs (AMD EPYC), summing to 1.7 min.", "BoltzTraP2, band interpolation and Boltzmann transport (16 atoms, 5 bands, 478 irreducible k-points): 11 s on 4 vCPUs (AMD EPYC).", "Together these used 28 vCPU-minutes."]}}